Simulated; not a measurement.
{"material": "amorphous Al₃₅Ti₃₅La₃₀ oxide", "family": "amorphous high-κ oxides", "design": {"base": "La", "second": "Al", "second_percent": 35, "third": "Ti", "third_percent": 35, "fourth": null, "fourth_percent": 0, "nitrogen": 0}, "nominal_atomic_percent": {"Al": 13.08, "La": 11.21, "O": 62.62, "Ti": 13.08}, "method": "One cell of this glass, which learned potentials quenched from the melt and DFT then relaxed. One cell's values scatter about the glass's. Springs kept the hot anions from pairing. So fast a quench leaves more disorder than a real glass has, and the composition may really crystallise or unmix. VASP then calculated the cells in r²SCAN+rVV10 at one k-point, without spin. A cell counts as relaxed if no force is over 0.15 eV/Å. A learned potential proposes how the ions follow a strain or a field, and directions in which it slides are pinned. That can leave one cell's modulus a fifth too high. The moduli are Voigt's averages, an upper bound. Neighbours are counted within 1.32 times the cation's usual distance to its three nearest anions, and their means are over the cations. The mean bond length averages each kind of bond's median. The formation energy is from the elements' crystals and molecules, whose runs had their own cutoff and k-meshes, with no correction. The electrons' responses are plain r²SCAN's. The spectrum is of independent electrons on a finer mesh, with the empty bands raised by HSE06's shift. Tauc's line is fitted where α is 30,000 to 200,000 per cm, and no gap is given where it ends well below the cells' lowest transitions. The index is at 633 nm, from ε∞ in a finite field, with that spectrum's dispersion.", "check_against_measurements": {"summary": "Against measurements on dense films and bulk glasses of oxides and oxynitrides, this method's mean error, and its root-mean-square error in a change, were: density 1% low and 5% (45 cases); Young's modulus 18% low and 21% (29 cases); index 1% high and 3% (34 cases); dielectric constant κ 3% low and 37% (76 cases); Tauc gap 13% low and 23% (31 cases, and 1 with no value). Over amorphous materials of all sorts, they were 1% high and 2% for 50 bond lengths, and 1% high and 13% for 53 coordination numbers. No formation energy or thermal conductivity was compared.", "properties": {"density": {"bar": "met", "least_change_taken_as_resolved": "12%"}, "Young's modulus": {"bar": "missed, with an error in a change of 21% (23% among films), against a bar of 11% and 64% for predicting no change", "least_change_taken_as_resolved": "26%"}, "refractive index": {"bar": "missed, with an error in a change of 4.1% among films, against a bar of 3.5% and 19% for predicting no change", "least_change_taken_as_resolved": "7%"}, "dielectric constant κ": {"bar": "missed, with an error in a change of 37% (45% among films), against a bar of 15% and 90% for predicting no change", "least_change_taken_as_resolved": "57%"}, "Tauc gap": {"bar": "missed, with an error in a change of 23%, against a bar of 9% and 39% for predicting no change", "least_change_taken_as_resolved": "26%"}, "mean bond length": {"bar": "missed, with an error in a change of 2.7% among films, against a bar of 2% and 22% for predicting no change", "least_change_taken_as_resolved": "4%"}, "mean coordination number": {"bar": "missed, with an error in a change of 13% (15% among films), against a bar of 10% and 69% for predicting no change", "least_change_taken_as_resolved": "17%"}}}, "known_limit": "In the comparison with measurements, five of nine films with much La or Zr had a calculated κ of 1.6 to 1.8 times the measured one, though two of LaLuO₃ had a third too little. So a rise in κ that comes from adding either may not be real.", "atoms_in_the_cell": {"Al": 13, "La": 11, "O": 62, "Ti": 13}, "density_g_per_cm3": 4.515, "youngs_modulus_gpa": 94.593, "mean_coordination": 5.649, "mean_bond_length_angstrom": 2.138, "formation_energy_ev_per_atom": -3.451, "static_dielectric_constant": 17.218, "refractive_index": 2.001, "tauc_gap_ev": 4.78, "bulk_modulus_gpa": 79.779, "shear_modulus_gpa": 36.315, "electronic_dielectric_constant": 3.869, "hse06_gap_between_levels_at_gamma_ev": 4.778, "failures": [], "structure_from_the_learned_potential": {"cubic_cell_side_angstrom": 10.906, "positions_angstrom": {"Al": [[5.354, 5.759, 5.145], [9.824, 8.149, 9.858], [6.272, 8.673, 5.07], [4.936, 3.002, 1.518], [7.407, 1.987, 1.668], [5.063, 5.374, 8.309], [3.472, 7.567, 6.588], [3.282, 4.112, 9.93], [7.043, 7.181, 2.632], [5.167, 0.143, 3.03], [7.66, 5.065, 7.223], [10.06, 3.134, 2.694], [9.962, 0.658, 6.769]], "La": [[1.361, 0.204, 4.195], [7.227, 1.988, 5.174], [1.724, 2.384, 0.952], [6.775, 9.296, 0.104], [8.055, 5.347, 10.786], [10.408, 3.576, 8.231], [2.338, 7.277, 9.723], [9.928, 7.458, 6.748], [1.817, 7.041, 3.94], [6.452, 2.37, 9.027], [2.939, 1.917, 7.734]], "O": [[6.098, 6.97, 1.159], [1.747, 3.363, 9.277], [10.69, 6.547, 10.391], [4.909, 9.926, 1.766], [2.464, 9.181, 3.265], [8.233, 5.926, 2.546], [0.451, 8.4, 8.629], [4.779, 4.693, 2.157], [5.904, 9.425, 8.588], [8.794, 0.309, 4.222], [9.903, 9.727, 10.679], [2.148, 0.078, 1.42], [0.054, 10.185, 6.347], [3.758, 6.448, 5.195], [4.33, 3.728, 8.437], [8.401, 2.732, 2.847], [5.887, 1.675, 2.562], [8.278, 7.567, 10.627], [2.487, 2.612, 5.378], [8.2, 0.446, 6.842], [8.82, 2.635, 9.951], [4.357, 5.627, 10.189], [9.116, 5.567, 8.18], [3.902, 2.873, 0.098], [4.713, 8.817, 5.923], [10.331, 1.045, 8.47], [10.284, 7.341, 4.53], [0.192, 6.324, 2.369], [10.805, 1.064, 0.357], [7.763, 3.288, 7.027], [4.006, 9.006, 10.55], [10.456, 3.933, 1.133], [10.63, 9.999, 2.553], [2.169, 5.067, 0.356], [6.037, 5.731, 6.771], [8.836, 8.8, 8.436], [3.326, 7.285, 1.737], [3.483, 2.566, 2.609], [0.522, 2.136, 3.135], [2.679, 10.789, 6.293], [0.627, 4.71, 6.426], [3.206, 8.761, 7.99], [7.581, 8.717, 6.21], [8.465, 5.711, 5.584], [3.658, 6.366, 7.898], [10.705, 2.136, 6.067], [1.488, 8.72, 0.539], [5.248, 1.157, 6.461], [7.697, 0.176, 9.517], [1.729, 8.024, 6.197], [2.026, 4.588, 3.897], [4.593, 0.853, 9.151], [10.241, 4.261, 4.045], [2.145, 10.759, 8.827], [5.189, 4.032, 4.735], [3.78, 0.455, 4.044], [6.696, 4.907, 8.98], [8.057, 0.375, 1.342], [6.203, 7.101, 4.187], [7.717, 8.799, 2.599], [6.072, 10.325, 4.377], [6.556, 3.07, 0.577]], "Ti": [[4.103, 10.016, 9.074], [3.107, 9.286, 1.579], [8.808, 10.288, 2.783], [0.787, 3.568, 5.123], [1.482, 9.598, 7.516], [3.5, 3.553, 4.097], [4.479, 6.079, 1.102], [9.379, 0.874, 10.013], [0.438, 10.189, 0.864], [7.538, 9.801, 7.737], [4.401, 10.71, 5.628], [0.444, 5.531, 0.866], [9.362, 5.888, 4.004]]}}, "structure_relaxed_by_dft": {"cubic_cell_side_angstrom": 10.87, "positions_angstrom": {"Al": [[5.362, 5.74, 5.121], [9.786, 8.101, 9.828], [6.265, 8.649, 5.044], [4.929, 2.998, 1.529], [7.391, 1.991, 1.66], [5.037, 5.36, 8.286], [3.463, 7.533, 6.56], [3.265, 4.097, 9.899], [7.023, 7.154, 2.606], [5.16, 0.143, 3.024], [7.628, 5.058, 7.206], [10.028, 3.137, 2.693], [9.917, 0.659, 6.737]], "La": [[1.355, 0.202, 4.177], [7.186, 2.005, 5.134], [1.732, 2.363, 0.961], [6.764, 9.256, 0.096], [8.036, 5.284, 10.755], [10.363, 3.569, 8.184], [2.335, 7.242, 9.692], [9.854, 7.461, 6.711], [1.799, 7.013, 3.93], [6.422, 2.347, 8.957], [2.907, 1.906, 7.712]], "O": [[6.065, 6.956, 1.147], [1.722, 3.346, 9.252], [10.65, 6.504, 10.351], [4.906, 9.889, 1.761], [2.482, 9.141, 3.276], [8.199, 5.886, 2.515], [0.43, 8.354, 8.602], [4.779, 4.684, 2.178], [5.878, 9.386, 8.553], [8.792, 0.337, 4.21], [9.844, 9.674, 10.668], [2.151, 0.07, 1.435], [0.032, 10.138, 6.329], [3.751, 6.401, 5.167], [4.308, 3.709, 8.406], [8.365, 2.748, 2.848], [5.877, 1.674, 2.554], [8.239, 7.512, 10.589], [2.504, 2.62, 5.366], [8.154, 0.465, 6.816], [8.789, 2.644, 9.932], [4.356, 5.611, 10.142], [9.087, 5.564, 8.149], [3.897, 2.87, 0.108], [4.703, 8.777, 5.896], [10.275, 1.04, 8.441], [10.228, 7.329, 4.495], [0.185, 6.297, 2.361], [10.78, 1.053, 0.347], [7.749, 3.283, 6.99], [3.999, 8.96, 10.518], [10.416, 3.911, 1.121], [10.605, 9.96, 2.555], [2.179, 5.048, 0.353], [6.012, 5.747, 6.759], [8.793, 8.785, 8.424], [3.288, 7.248, 1.715], [3.484, 2.559, 2.62], [0.528, 2.145, 3.135], [2.665, 10.754, 6.285], [0.645, 4.711, 6.412], [3.193, 8.726, 7.961], [7.573, 8.688, 6.184], [8.41, 5.688, 5.557], [3.615, 6.326, 7.866], [10.701, 2.122, 6.049], [1.487, 8.697, 0.526], [5.219, 1.164, 6.458], [7.653, 0.188, 9.485], [1.727, 8.008, 6.167], [2.017, 4.571, 3.865], [4.574, 0.848, 9.135], [10.206, 4.254, 4.048], [2.128, 10.705, 8.814], [5.229, 4.006, 4.729], [3.775, 0.457, 4.037], [6.677, 4.877, 8.937], [8.048, 0.386, 1.334], [6.189, 7.081, 4.163], [7.694, 8.77, 2.584], [6.072, 10.307, 4.374], [6.538, 3.075, 0.572]], "Ti": [[4.076, 9.983, 9.051], [3.103, 9.255, 1.579], [8.791, 10.258, 2.777], [0.806, 3.567, 5.105], [1.466, 9.547, 7.484], [3.513, 3.565, 4.093], [4.462, 6.055, 1.097], [9.337, 0.883, 9.988], [0.426, 10.149, 0.854], [7.501, 9.781, 7.712], [4.383, 10.673, 5.622], [0.447, 5.504, 0.863], [9.316, 5.869, 3.988]]}}, "run_times": ["melt and quench on the learned potential PET-MAD-S 1.6 (with VASP's single points, to correct its pressure), 6 runs (99 atoms): 6,549 to 7,319 s each on 4 vCPUs (AMD EPYC).", "r²SCAN+rVV10 relaxation in VASP, 6 runs (99 atoms): 606 to 2,196 s each on 16 vCPUs (AMD EPYC, Intel Xeon).", "r²SCAN response to a field in VASP, 4 runs (99 atoms): 2,703 to 3,509 s each on 16 vCPUs (AMD EPYC, Intel Xeon).", "r²SCAN+rVV10 force constants in VASP, 4 runs (99 atoms): 586 to 1,634 s each on 16 vCPUs (AMD EPYC, Intel Xeon).", "r²SCAN+rVV10 elastic constants in VASP, 6 runs (99 atoms): 1,277 to 1,969 s each on 16 vCPUs (AMD EPYC, Intel Xeon).", "HSE06 levels in VASP, 4 runs (99 atoms): 256 to 488 s each on 16 vCPUs (AMD EPYC, Intel Xeon).", "r²SCAN optical spectrum in VASP, 4 runs (99 atoms): 947 to 1,177 s each on 16 vCPUs (AMD EPYC, Intel Xeon).", "r²SCAN response to a field in VASP (again, by damped steps, as the Born charges had missed their sum rule) (99 atoms): 2,221 s on 16 vCPUs (Intel Xeon)."]}